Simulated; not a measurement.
{"formula": "Sr3Ca2Bi4", "space_group": "P2_1/c", "property": "refractive index and optical absorption", "method": {"name": "r²SCAN with spin–orbit coupling, by independent particles, with the shift that would give HSE06's gap without the coupling, and without excitons, local fields or phonons", "program": "dft", "known_error": "In our tests it missed 15 measured gaps of compounds of Tl, Pb or Bi by 0.4 eV on average, mostly too low, and eight refractive indices were 4% too high."}, "notes": ["Each transition is smeared by 0.1 eV, which limits how well an onset is placed.", "The remaining notes are on the crystal's structure and ground state.", "The ground state's two gaps alone don't show whether spin–orbit coupling has inverted the bands.", "Without spin–orbit coupling, the gap in r²SCAN+rVV10 of a compound of Pb, Bi or Po can be far wider than the real one, as it is in PbTe and Bi₂Te₃."], "structure": {"cell": {"a": 9.176, "b": 8.692, "c": 8.51, "beta": 112.67}, "sites": [["Sr", "2a", 0, 0, 0], ["Sr", "4e", 0.3253, 0.1899, 0.4507], ["Ca", "4e", 0.2774, 0.6481, 0.2765], ["Bi", "4e", 0.0093, 0.1283, 0.6248], ["Bi", "4e", 0.407, 0.5456, 0.6783]], "relaxed_in": "r²SCAN+rVV10", "starting_structure": "a guess, made by putting other elements into another crystal's structure, and relaxing or resizing it with learned potentials"}, "values": {"refractive_index_at_long_wavelengths": 4.02, "electronic_permittivity": 16.1, "refractive_index_at_589_nm": 3.81, "refractive_index_at_589_nm_by_polarisation": {"at 24° from a": 3.67, "along b": 3.91, "at 46° from c": 3.88}, "birefringence_at_long_wavelengths": 0.614, "birefringence_at_589_nm": 0.244, "abbe_number": null, "onset_of_direct_absorption_at_1_per_μm_eV": 0.41, "onset_above_band_gap_eV": 0.14, "onset_of_direct_absorption_at_10_per_μm_eV": 1.67, "direct_absorption_at_589_nm_per_μm": 28, "efficiency_of_an_ideal_solar_cell_0.5_μm_thick_by_direct_absorption_percent": 3.6}, "ground_state": {"method": "r²SCAN+rVV10", "program": "dft", "energy_above_hull_meV_per_atom": 5, "magnetic_order": "none"}, "notes_on_the_results": {"notes": ["Every transition is moved up by 0.19 eV, which without the coupling would make the least direct gap 0.48 eV, as in HSE06. The coupling narrows r²SCAN's least direct gap by 0.07 eV, to 0.22 eV, which the shift makes 0.41 eV. It narrows r²SCAN's band gap by 0.05 eV, and the same change turns the 0.32 eV in HSE06 into 0.27 eV.", "The polarisations' onsets lie close together: their spread, from where one reaches 1 per μm to where all do, is 0.02 eV.", "Up to 7 eV, the mean ε₂, smoothed by 0.1 eV, has peaks of 9.3 at 0.6 eV and 13 at 2.6 eV.", "Light of 589 nm lies above the direct gap, so the index there is the real part of a complex one, which we haven't tested and which can change fast with the wavelength. The mean index doesn't rise from 656 nm to 486, where it is 3.97 and 3.51, so it has no Abbe number.", "Sunlight (AM1.5G) offers 69.0 mA/cm² above the band gap of 0.27 eV, of which a film 500 nm thick on a mirror, with no reflection at its front, absorbs 66.8 by direct transitions. With only the radiative loss of a perfect absorber with that gap, a film's efficiency would be 3.6%.", "Without the coupling, by the same functional and shift, absorption would reach 1 per μm at 0.55 eV, which is 0.23 eV above its band gap of 0.32 eV; at 589 nm the absorption would be 14 per μm and the index 4.22; a film's efficiency would be 5.7%.", "The onsets share the error of HSE06's gap. In our tests on 27 semiconductors to which it gave under 1 eV, HSE06 missed the measured gap by 0.2 eV on average."]}, "run_times": {"this_property": ["r²SCAN single point (18 atoms, 16 k-points): 15 s on 4 vCPUs (AMD EPYC).", "r²SCAN single point (18 atoms, 72 k-points): 12 s on 16 vCPUs (Intel Xeon).", "r²SCAN single point with band energies, 5 runs (18 atoms, 40 k-points): from 10 s (bands at 21 k-points) to 29 s (bands at 100 k-points) on 16 vCPUs (AMD EPYC), summing to 93 s.", "HSE06 single point with band energies, 3 runs (18 atoms, 24 k-points): from 37 s (bands at 8 k-points) to 55 s (bands at 14 k-points) on 32 vCPUs (AMD EPYC), summing to 2.3 min.", "r²SCAN+SOC single point with band energies (18 atoms, 24 k-points, with a search for the band edges over many further k-points): 37 s on 16 vCPUs (AMD EPYC).", "r²SCAN+SOC ground state and band symmetries (18 atoms, 4×4×4 k-mesh): 5.8 min on 16 vCPUs (AMD EPYC).", "r²SCAN+SOC single point with independent-particle optics (18 atoms, 36 k-points, 288-point k-mesh for the optics, 534 bands): 12 min on 16 vCPUs (AMD EPYC).", "r²SCAN single point with independent-particle optics, 2 runs (18 atoms, 267 bands): 58 s (48 k-points, 24-point k-mesh for the optics, k·p interpolation between the k-points) and 74 s (36 k-points, 288-point k-mesh for the optics) on 16 vCPUs (AMD EPYC).", "Together these used 7.2 vCPU-hours."]}}